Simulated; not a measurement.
{"material": "amorphous Hf₆₂Sc₂₄Al₁₄ oxide", "family": "amorphous high-κ oxides", "design": {"base": "Hf", "second": "Al", "second_percent": 14, "third": "Sc", "third_percent": 24, "fourth": null, "fourth_percent": 0, "nitrogen": 0}, "nominal_atomic_percent": {"Al": 4.98, "Hf": 22.06, "O": 64.41, "Sc": 8.54}, "method": "One cell of this glass, which learned potentials quenched from the melt and DFT then relaxed. One cell's values scatter about the glass's. Springs kept the hot anions from pairing. So fast a quench leaves more disorder than a real glass has, and the composition may really crystallise or unmix. VASP then calculated the cells in r²SCAN+rVV10 at one k-point, without spin. A cell counts as relaxed if no force is over 0.15 eV/Å. A learned potential proposes how the ions follow a strain or a field, and directions in which it slides are pinned. That can leave one cell's modulus a fifth too high. The moduli are Voigt's averages, an upper bound. Neighbours are counted within 1.32 times the cation's usual distance to its three nearest anions, and their means are over the cations. The mean bond length averages each kind of bond's median. The formation energy is from the elements' crystals and molecules, whose runs had their own cutoff and k-meshes, with no correction. The electrons' responses are plain r²SCAN's. The spectrum is of independent electrons on a finer mesh, with the empty bands raised by HSE06's shift. Tauc's line is fitted where α is 30,000 to 200,000 per cm, and no gap is given where it ends well below the cells' lowest transitions. The index is at 633 nm, from ε∞ in a finite field, with that spectrum's dispersion.", "check_against_measurements": {"summary": "Against measurements on dense films and bulk glasses of oxides and oxynitrides, this method's mean error, and its root-mean-square error in a change, were: density 1% low and 5% (45 cases); Young's modulus 18% low and 21% (29 cases); index 1% high and 3% (34 cases); dielectric constant κ 3% low and 37% (76 cases); Tauc gap 13% low and 23% (31 cases, and 1 with no value). Over amorphous materials of all sorts, they were 1% high and 2% for 50 bond lengths, and 1% high and 13% for 53 coordination numbers. No formation energy or thermal conductivity was compared.", "properties": {"density": {"bar": "met", "least_change_taken_as_resolved": "12%"}, "Young's modulus": {"bar": "missed, with an error in a change of 21% (23% among films), against a bar of 11% and 64% for predicting no change", "least_change_taken_as_resolved": "26%"}, "refractive index": {"bar": "missed, with an error in a change of 4.1% among films, against a bar of 3.5% and 19% for predicting no change", "least_change_taken_as_resolved": "7%"}, "dielectric constant κ": {"bar": "missed, with an error in a change of 37% (45% among films), against a bar of 15% and 90% for predicting no change", "least_change_taken_as_resolved": "57%"}, "Tauc gap": {"bar": "missed, with an error in a change of 23%, against a bar of 9% and 39% for predicting no change", "least_change_taken_as_resolved": "26%"}, "mean bond length": {"bar": "missed, with an error in a change of 2.7% among films, against a bar of 2% and 22% for predicting no change", "least_change_taken_as_resolved": "4%"}, "mean coordination number": {"bar": "missed, with an error in a change of 13% (15% among films), against a bar of 10% and 69% for predicting no change", "least_change_taken_as_resolved": "17%"}}}, "atoms_in_the_cell": {"Al": 5, "Hf": 23, "O": 67, "Sc": 9}, "density_g_per_cm3": 7.269, "youngs_modulus_gpa": 131.226, "mean_coordination": 5.784, "mean_bond_length_angstrom": 2.063, "formation_energy_ev_per_atom": -3.661, "static_dielectric_constant": 16.589, "refractive_index": 2.015, "tauc_gap_ev": 5.505, "bulk_modulus_gpa": 122.092, "shear_modulus_gpa": 49.674, "electronic_dielectric_constant": 3.949, "hse06_gap_between_levels_at_gamma_ev": 5.55, "failures": [], "structure_from_the_learned_potential": {"cubic_cell_side_angstrom": 10.936, "positions_angstrom": {"Al": [[8.628, 9.863, 1.784], [3.991, 2.068, 1.589], [1.908, 6.256, 9.499], [6.09, 5.424, 2.87], [6.142, 8.364, 2.548]], "Hf": [[10.056, 8.192, 10.551], [2.161, 0.219, 5.967], [4.271, 7.684, 10.594], [10.117, 8.832, 7.325], [2.179, 9.595, 8.681], [3.366, 7.835, 4.629], [0.698, 3.793, 1.99], [8.946, 6.422, 2.503], [10.862, 6.276, 5.245], [7.052, 0.947, 2.918], [8.439, 0.84, 10.175], [10.309, 1.424, 4.068], [5.647, 6.4, 7.07], [2.043, 3.606, 7.388], [7.242, 3.539, 8.377], [7.548, 0.764, 6.436], [10.034, 5.218, 8.329], [10.228, 2.037, 7.702], [4.8, 0.592, 9.192], [10.888, 9.102, 3.478], [6.95, 9.114, 8.342], [7.818, 4.054, 5.185], [1.222, 1.96, 10.48]], "O": [[5.923, 10.849, 7.366], [2.789, 7.665, 8.897], [6.144, 4.124, 4.073], [9.132, 9.977, 0.135], [9.051, 8.458, 2.702], [1.751, 10.863, 10.184], [0.268, 3.451, 8.826], [5.248, 1.554, 2.799], [10.398, 1.019, 9.41], [9.03, 3.708, 7.162], [8.4, 2.416, 3.631], [5.958, 7.802, 0.864], [1.891, 5.359, 2.543], [6.936, 9.957, 2.23], [9.586, 10.857, 2.909], [3.229, 9.222, 5.951], [3.933, 0.733, 5.138], [5.674, 2.373, 9.048], [2.763, 5.017, 8.611], [10.573, 2.368, 0.894], [6.723, 2.643, 6.27], [7.201, 5.524, 6.327], [9.496, 1.285, 5.878], [8.216, 1.52, 8.202], [3.344, 8.587, 1.219], [4.095, 9.617, 9.774], [1.882, 3.778, 0.354], [9.234, 5.294, 4.386], [0.536, 4.787, 6.646], [3.489, 3.284, 3.056], [8.725, 6.969, 0.522], [1.902, 6.397, 4.999], [8.706, 8.304, 8.918], [6.741, 0.112, 4.741], [6.778, 10.659, 9.695], [5.976, 7.452, 9.076], [7.913, 1.314, 1.151], [1.101, 1.838, 6.714], [10.007, 6.8, 7.083], [2.818, 2.439, 9.081], [4.569, 3.378, 0.605], [3.335, 3.56, 5.825], [4.9, 5.685, 10.715], [0.782, 10.912, 4.406], [8.174, 5.286, 9.148], [10.513, 8.39, 5.308], [5.596, 4.756, 8.283], [6.05, 8.367, 6.642], [3.248, 0.168, 7.787], [2.547, 6.452, 0.189], [8.459, 9.928, 7.025], [4.528, 0.784, 0.283], [1.946, 8.63, 3.434], [4.35, 6.276, 5.592], [10.861, 6.935, 3.227], [0.345, 8.609, 1.192], [9.954, 4.785, 1.697], [7.007, 6.91, 3.218], [0.149, 6.27, 9.704], [4.99, 8.778, 3.848], [8.17, 2.951, 10.185], [7.26, 4.932, 1.57], [2.307, 1.375, 1.352], [0.885, 10.002, 7.072], [4.393, 5.933, 2.847], [0.293, 8.803, 9.061], [0.495, 2.971, 3.788]], "Sc": [[3.511, 4.911, 1.256], [3.04, 10.482, 0.703], [4.648, 2.513, 4.591], [4.311, 3.863, 9.599], [3.104, 4.921, 4.266], [6.954, 6.252, 10.65], [1.729, 7.349, 1.845], [8.612, 3.321, 1.138], [5.152, 9.996, 5.593]]}}, "structure_relaxed_by_dft": {"cubic_cell_side_angstrom": 10.93, "positions_angstrom": {"Al": [[8.622, 9.867, 1.768], [3.992, 2.068, 1.6], [1.904, 6.251, 9.507], [6.088, 5.433, 2.886], [6.14, 8.361, 2.543]], "Hf": [[10.044, 8.184, 10.534], [2.157, 0.218, 5.96], [4.278, 7.683, 10.591], [10.114, 8.823, 7.314], [2.179, 9.581, 8.678], [3.364, 7.831, 4.612], [0.704, 3.778, 1.979], [8.941, 6.421, 2.503], [10.851, 6.279, 5.239], [7.044, 0.941, 2.913], [8.441, 0.846, 10.166], [10.3, 1.427, 4.048], [5.644, 6.402, 7.074], [2.038, 3.604, 7.381], [7.23, 3.542, 8.367], [7.535, 0.757, 6.449], [10.034, 5.205, 8.326], [10.223, 2.03, 7.68], [4.776, 0.6, 9.178], [10.879, 9.108, 3.471], [6.945, 9.116, 8.346], [7.83, 4.04, 5.187], [1.225, 1.953, 10.46]], "O": [[5.908, 10.84, 7.366], [2.796, 7.65, 8.893], [6.146, 4.13, 4.083], [9.128, 9.975, 0.119], [9.051, 8.458, 2.676], [1.76, 10.865, 10.18], [0.27, 3.438, 8.813], [5.236, 1.545, 2.806], [10.401, 1.016, 9.393], [9.029, 3.708, 7.148], [8.394, 2.435, 3.598], [5.968, 7.791, 0.862], [1.886, 5.344, 2.548], [6.933, 9.949, 2.227], [9.574, 10.855, 2.9], [3.223, 9.221, 5.938], [3.936, 0.737, 5.146], [5.673, 2.372, 9.047], [2.746, 5.004, 8.623], [10.567, 2.36, 0.888], [6.716, 2.644, 6.278], [7.191, 5.508, 6.332], [9.469, 1.307, 5.853], [8.214, 1.53, 8.2], [3.35, 8.577, 1.224], [4.092, 9.615, 9.77], [1.896, 3.772, 0.341], [9.22, 5.305, 4.395], [0.532, 4.775, 6.636], [3.499, 3.291, 3.06], [8.732, 6.944, 0.514], [1.897, 6.4, 4.987], [8.706, 8.295, 8.91], [6.739, 0.117, 4.739], [6.781, 10.659, 9.688], [5.972, 7.449, 9.076], [7.915, 1.299, 1.146], [1.105, 1.835, 6.707], [10.029, 6.794, 7.094], [2.829, 2.412, 9.065], [4.578, 3.376, 0.616], [3.336, 3.562, 5.826], [4.898, 5.678, 10.713], [0.771, 10.909, 4.404], [8.171, 5.286, 9.133], [10.493, 8.384, 5.3], [5.586, 4.759, 8.286], [6.059, 8.366, 6.643], [3.236, 0.159, 7.775], [2.549, 6.45, 0.196], [8.458, 9.934, 7.034], [4.504, 0.795, 0.276], [1.941, 8.625, 3.422], [4.349, 6.28, 5.594], [10.855, 6.934, 3.223], [0.341, 8.602, 1.183], [9.948, 4.772, 1.717], [7.007, 6.919, 3.225], [0.144, 6.26, 9.709], [4.99, 8.782, 3.84], [8.168, 2.959, 10.184], [7.256, 4.943, 1.584], [2.297, 1.384, 1.367], [0.883, 9.99, 7.06], [4.389, 5.948, 2.857], [0.306, 8.783, 9.048], [0.501, 2.971, 3.789]], "Sc": [[3.519, 4.905, 1.265], [3.032, 10.478, 0.725], [4.666, 2.513, 4.615], [4.303, 3.858, 9.603], [3.105, 4.92, 4.269], [6.956, 6.237, 10.645], [1.712, 7.337, 1.845], [8.604, 3.318, 1.155], [5.149, 9.987, 5.584]]}}, "run_times": ["melt and quench on the learned potential PET-MAD-S 1.6 (with VASP's single points, to correct its pressure), 6 runs (96 to 104 atoms): 7,097 to 10,346 s each on 4 vCPUs (AMD EPYC).", "r²SCAN+rVV10 relaxation in VASP, 6 runs (96 to 104 atoms): 332 to 1,510 s each on 16 vCPUs (AMD EPYC, Intel Xeon).", "r²SCAN response to a field in VASP, 4 runs (96 to 104 atoms): 1,127 to 2,661 s each on 16 vCPUs (AMD EPYC, Intel Xeon).", "r²SCAN+rVV10 force constants in VASP, 4 runs (96 to 104 atoms): 804 to 1,437 s each on 16 vCPUs (AMD EPYC, Intel Xeon).", "r²SCAN+rVV10 elastic constants in VASP, 6 runs (96 to 104 atoms): 937 to 1,968 s each on 16 vCPUs (AMD EPYC).", "HSE06 levels in VASP, 4 runs (96 to 104 atoms): 311 to 473 s each on 16 vCPUs (AMD EPYC, Intel Xeon).", "r²SCAN optical spectrum in VASP, 4 runs (96 to 104 atoms): 871 to 1,238 s each on 16 vCPUs (AMD EPYC, Intel Xeon)."]}